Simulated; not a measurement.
{"formula": "GaAl7O12", "space_group": "R-3", "property": "core-level binding energy in X-ray photoemission", "of": {"line": "Ga 2p3/2"}, "method": {"name": "HSE06 without the valence electrons' spin–orbit coupling, with a core electron taken out of one atom in a supercell of 80 atoms, and the valence electrons relaxed (ΔSCF)", "program": "dft", "known_error": "In our tests without moments, this calculation in HSE06 put 15 measured lines of elements past Ti too low by 0.4 to 2.8 eV, so only differences between one element's crystals should be set against measurements."}, "notes": ["The hole leaves the supercell charged. The DFT code adds 0.74 eV for its periodic images, with the electrons' permittivity of 3.1 to 3.2 that it gives in r²SCAN.", "Counted from the valence band's top, an energy tells as much of that top as of the atom's charge, and a spectrum that is counted from the Fermi level would lie higher.", "The energies are the calculation's own, with no measured line to set their scale. In the supercell, the DFT code's search for a lower state of the electrons was off. Satellites, vibrations and surfaces are left out.", "The remaining notes are on the crystal's structure and ground state.", "The gap in r²SCAN is typically 20 to 30% too narrow, by our tests."], "structure": {"cell": {"a": 9.575, "c": 13.056}, "sites": [["Ga", "6c", 0, 0, 0.1435], ["Al", "6c", 0, 0, 0.3511], ["Al", "18f", 0.0017, 0.5011, 0.1475], ["Al", "18f", 0.0024, 0.5004, 0.3514], ["O", "18f", 0.0005, 0.347, 0.7513], ["O", "18f", 0.0025, 0.1565, 0.2523], ["O", "18f", 0.0138, 0.179, 0.5833], ["O", "18f", 0.0139, 0.8276, 0.0815]], "relaxed_in": "r²SCAN", "starting_structure": "an ordered model of a disordered alloy, made by putting other elements into a structure from the Materials Project or the Crystallography Open Database and relaxing it with the learned potential PET-OMat"}, "values": {"binding_energy_from_the_valence_band_top_eV": 1111.79, "counted_from": "the valence band's top"}, "ground_state": {"method": "r²SCAN", "program": "dft", "energy_above_hull_meV_per_atom": 8, "magnetic_order": "none"}, "notes_on_the_results": {"notes": ["The same calculation in plain r²SCAN gives 1118.01 eV. Part of that difference is the core's own, and alike in all of the element's crystals."]}, "run_times": {"this_property": ["HSE06 single point (40 atoms, 18 k-points): 20 s on 16 vCPUs (AMD EPYC).", "r²SCAN DFPT permittivity and Born charges with their ground state (40 atoms, 32 k-points, further k-points of its own for the field's response): 16 s on 16 vCPUs (AMD EPYC).", "pydefect, image-charge correction: 2 s on 4 vCPUs (AMD EPYC).", "HSE06 ΔSCF core-level binding energy from a ground state and a spin-polarised core-hole run (80 atoms, 9 k-points): 11 min on 16 vCPUs (AMD EPYC).", "r²SCAN single point (40 atoms, 18 k-points): 11 s on 4 vCPUs (AMD EPYC).", "r²SCAN ΔSCF core-level binding energy from a ground state and a spin-polarised core-hole run (80 atoms, 9 k-points): 47 s on 16 vCPUs (AMD EPYC).", "Together these used 3.4 vCPU-hours."]}}